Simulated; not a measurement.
{"formula": "BiIrSe", "space_group": "P2_13", "property": "refractive index and optical absorption", "method": {"name": "r²SCAN by independent particles, moved to HSE06's gap, without excitons, local fields, phonons or spin–orbit coupling", "program": "dft", "known_error": "In our tests on 54 crystals with direct gaps over 1.2 eV, it missed the refractive index measured below the gap by 3% on average, while Abbe numbers were about a quarter too high, and absorption near the edge was often only half the measured."}, "notes": ["If p, d or f levels of Bi and Ir form a band edge, spin–orbit coupling mixes them, which can brighten a weak or forbidden transition, though not one that parity forbids.", "The onsets share the error of HSE06's gap. In our tests on nine compounds of Pd, Pt or Ir without moments, none an oxide, fluoride or chloride, HSE06 missed the measured gap by 0.3 eV on average, either way.", "Coordinates of k are in the reciprocal axes of the conventional cell.", "The remaining notes are on the crystal's structure and ground state.", "Without spin–orbit coupling, the gap in r²SCAN of a compound of Pb, Bi or Po can be far wider than the real one, as it is in PbTe and Bi₂Te₃.", "With spin–orbit coupling a gap in r²SCAN is usually too narrow, so it needn't be nearer the real one than the gap without."], "caution": "Some of these results are doubtful; see the notes after them.", "values": {"refractive_index_at_long_wavelengths": 4.31, "electronic_permittivity": 18.6, "refractive_index_at_589_nm": 6.37, "abbe_number": null, "onset_of_direct_absorption_at_1_per_μm_eV": 1.61, "onset_above_band_gap_eV": 0.43, "onset_of_direct_absorption_at_10_per_μm_eV": 1.66, "direct_absorption_at_589_nm_per_μm": 34, "efficiency_of_an_ideal_solar_cell_0.5_μm_thick_by_direct_absorption_percent": 20.3}, "structure": {"cell": {"a": 6.345}, "sites": [["Bi", "4a", 0.3703, 0.3703, 0.3703], ["Ir", "4a", 0.0132, 0.0132, 0.0132], ["Se", "4a", 0.6208, 0.6208, 0.6208]], "relaxed_in": "r²SCAN", "starting_structure": "a calculated one from the Materials Project"}, "ground_state": {"method": "r²SCAN", "program": "dft", "energy_above_hull_meV_per_atom": 0, "magnetic_order": "none"}, "notes_on_the_results": {"notes": ["Every transition is moved up by 0.37 eV, which makes the least direct gap 1.61 eV, as in HSE06. The band gap in HSE06 is 1.18 eV, and without phonons nothing is absorbed between the two.", "The transition across r²SCAN's least direct gap, at a point near k = (0.3, 0.03, 0.24), is weak: its Kane energy 2|p|²/m is 0.55 eV, as a mean over polarisations. The first transition at that point whose mean Kane energy is 1 eV or more lies 1.03 eV higher. But absorption is strong just above that gap, so the transition across the least direct gap doesn't describe the edge.", "Up to 9 eV, the mean ε₂, smoothed, has a peak of 28 at 2.3 eV.", "Light of 589 nm lies above the direct gap, so the index there is the real part of a complex one, which we haven't tested and which can change fast with the wavelength. The index doesn't rise from 656 nm to 486, where it is 5.67 and 4.69, so it has no Abbe number.", "Sunlight (AM1.5G) offers 40.9 mA/cm² above the band gap of 1.18 eV, of which a film 500 nm thick on a mirror, with no reflection at its front, absorbs 25.2 by direct transitions. With only the radiative loss of a perfect absorber with that gap, a film's efficiency would be 20.3%. With so indirect a gap a real film also absorbs with a phonon's help, as silicon does, and could be far more efficient.", "Spin–orbit coupling, which is left out, narrows the least direct gap by 0.20 eV, and may move the onsets by as much."]}, "run_times": {"this_property": ["HSE06 single point with band energies (12 atoms, 54 k-points, bands at 4 k-points): 58 s on 16 vCPUs (AMD EPYC).", "HSE06 single point (12 atoms, 54 k-points): 34 s on 16 vCPUs (AMD EPYC).", "r²SCAN single point with independent-particle optics, 2 runs (12 atoms, 128 k-points): 18 s (1 k-point for the optics, 38 empty bands) and 5.3 min (69 empty bands) on 4 vCPUs (AMD EPYC).", "Together these used 47 vCPU-minutes."]}}